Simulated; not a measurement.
{"formula": "C28H28CuN2O8", "space_group": "P-1", "property": "Bader charges", "method": {"name": "r²SCAN+rVV10, with Bader's analysis of the density", "program": "our DFT code", "known_error": "In our tests on over 100 crystals, our DFT code's and VASP's mean charges of an element differed by 0.01 e in the median, and by about 0.3 e at most, in perchlorates, where our DFT code's match a calculation with all the electrons."}, "notes": ["Sites are numbered by element in the order of the structure's list, and are given only where an element's atoms differ by 0.05 e or more.", "A Bader charge is not an oxidation state: in a salt it's usually smaller, and in an alloy it also counts how the atoms share the space.", "Our own script averages the atoms' charges, and gives any maximum of the density on a bond between two like atoms of a non-metal or metalloid to those atoms.", "The remaining notes are on the crystal's structure and ground state.", "r²SCAN binds monovalent Cu in oxides too weakly against divalent Cu and the metal, by about 0.1 eV for each Cu atom in our test against measurement. So it makes Cu₂O unstable against CuO and Cu, though the real one is stable.", "Without a U, the gap in r²SCAN+rVV10 of a compound with moments on an open d shell can be several times too narrow.", "r²SCAN+rVV10 can choose the wrong magnetic order, or give one to a crystal that really has none."], "caution": "The crystal's structure or ground state is in some doubt; see the notes after the results.", "values": {"mean_charges_e": {"N": -1.32, "H": 0.14, "Cu": 1.22, "C": 0.26, "O": -1.23}, "charges_of_unlike_sites_e": {"H1": 0.1, "H2": 0.03, "H3": 0.07, "H4": 0.03, "H5": 0.09, "H6": 0.02, "H7": 0.14, "H8": 0.01, "H9": 0.64, "H10": 0.06, "H11": 0.07, "H12": 0.05, "H13": 0.64, "H14": 0.04, "C1": -0.03, "C2": 0.02, "C3": -0.04, "C4": 0.51, "C5": -0.03, "C6": 1.65, "C7": -0.02, "C8": -0.02, "C9": 0.53, "C10": -0.02, "C11": 0.57, "C12": -0.02, "C13": -0.03, "C14": 0.56, "O1": -1.23, "O2": -1.2, "O3": -1.26, "O4": -1.21}, "mean_basin_volumes_Å3": {"N": 12.2, "H": 5.9, "Cu": 9.7, "C": 9.7, "O": 15.7}}, "structure": {"cell": {"a": 7.532, "b": 7.584, "c": 11.101, "alpha": 83.39, "beta": 77.68, "gamma": 88.39}, "sites": [["N", "2i", 0.1464, 0.7794, 0.9754], ["H", "2i", 0.0366, 0.6533, 0.1486], ["H", "2i", 0.0983, 0.6446, 0.6828], ["H", "2i", 0.141, 0.1895, 0.6285], ["H", "2i", 0.2014, 0.5021, 0.356], ["H", "2i", 0.1897, 0.3632, 0.1073], ["H", "2i", 0.2769, 0.2896, 0.3155], ["H", "2i", 0.2696, 0.8871, 0.7997], ["H", "2i", 0.3185, 0.3633, 0.4524], ["H", "2i", 0.3177, 0.1035, 1.0215], ["H", "2i", 0.388, 0.7902, 0.571], ["H", "2i", 0.4351, 0.6088, 0.7443], ["H", "2i", 0.444, 0.2937, 0.7848], ["H", "2i", 0.4303, 0.9979, 0.2663], ["H", "2i", 0.4561, 0.7231, 0.0848], ["Cu", "1a", 0, 0, 0], ["C", "2i", 0.0258, 0.1989, 0.5837], ["C", "2i", 0.0432, 0.2843, 0.4647], ["C", "2i", 0.1091, 0.7107, 0.5894], ["C", "2i", 0.1271, 0.6367, 0.0606], ["C", "2i", 0.1378, 0.8802, 0.3508], ["C", "2i", 0.1519, 0.9686, 0.2235], ["C", "2i", 0.2196, 0.3645, 0.3934], ["C", "2i", 0.2134, 0.4769, 0.0372], ["C", "2i", 0.2587, 0.7687, 0.8652], ["C", "2i", 0.2718, 0.7891, 0.528], ["C", "2i", 0.2885, 0.8748, 0.4078], ["C", "2i", 0.3247, 0.4622, 0.9211], ["C", "2i", 0.3494, 0.6133, 0.8356], ["C", "2i", 0.4134, 0.2899, 0.8859], ["O", "2i", 0.0126, 0.9687, 0.1761], ["O", "2i", 0.3039, 0.1404, 0.9353], ["O", "2i", 0.3028, 0.0385, 0.1674], ["O", "2i", 0.4489, 0.9491, 0.3503]], "relaxed_in": "r²SCAN+rVV10", "starting_structure": "a measured one from the Crystallography Open Database"}, "ground_state": {"method": "r²SCAN+rVV10", "program": "our DFT code", "energy_above_hull_meV_per_atom": 183, "magnetic_order": "ferromagnetic", "kind_of_order_is_decided_in_this_method": false}, "notes_on_the_results": {"notes": ["The basins leave out 3% of the cell, where the density is under 0.001 electrons per bohr³.", "The remaining notes are on the crystal's structure and ground state.", "The magnetic order is undecided, since the lowest states are too close to rank with confidence. The spins lie 7.5 Å or more apart and hardly couple, so they would be paramagnetic at all but the lowest temperatures."]}, "run_times": {"this_property": ["Our DFT code, r²SCAN+rVV10 single point with Bader charges (67 atoms, 90 k-points, spin-polarised): 2.2 min on 16 vCPUs (AMD EPYC)."]}}